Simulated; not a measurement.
{"formula": "NbFe5Al4", "space_group": "P4/mmm", "property": "electric field gradients and quadrupole couplings", "method": {"name": "r²SCAN", "program": "dft", "known_error": "In our tests on 74 crystals, none a known magnet or with a U, 83 quadrupole couplings lay typically 10% from the measured ones, but small ones can be far off, and in four salts with nearly degenerate d orbitals Fe's Mössbauer splittings were mostly 1.6 to 3 times too large."}, "notes": ["The gradients are for atoms at rest. Vzz is the tensor's principal value of largest size. A coupling is the size of eQVzz/h, for the isotope's tabulated quadrupole moment Q (Stone, IAEA, INDC(NDS)-0833, 2021). A site's number counts its element's sites in the structure's order.", "At Nb, Fe1, Fe2 and Fe3, a coarser mesh of k-points may change the gradient by up to a quarter, or by 0.04 × 10²¹ V/m² where it is small.", "The gradients are those of the magnetic state, whose order, uneven filling of the orbitals or slight distortion can give a site a gradient or an asymmetry that the structure's symmetry forbids. Where it makes a site's atoms differ, the largest is given. An NQR line leaves out the hyperfine field of that order, which would split it.", "The remaining notes are on the crystal's structure and ground state.", "r²SCAN puts the magnetic metals Cr, Fe and Co too low in energy beside many of their compounds, so one that has been made can seem unstable, most of all where that element is among its competing phases.", "r²SCAN can give a metal moments that are too large, or that the real one lacks, and can choose the wrong order."], "caution": "Some of these results are doubtful; see the notes after them.", "values": {"sites": {"Nb": {"Vzz_1e21_V_per_m2": -4.74, "asymmetry": 0.02, "isotope": "93Nb", "quadrupole_coupling_size_MHz": 36.7, "highest_NQR_line_MHz": 6.12}, "Fe1": {"Vzz_1e21_V_per_m2": 2.66, "asymmetry": 0.83}, "Fe2": {"Vzz_1e21_V_per_m2": 1.64, "asymmetry": 0.13}, "Fe3": {"Vzz_1e21_V_per_m2": -1.05, "asymmetry": 0.73}, "Al1": {"Vzz_1e21_V_per_m2": -0.68, "asymmetry": 0.51, "Vzz_axis": "along c (towards a neighbouring Al)", "isotope": "27Al", "quadrupole_coupling_size_MHz": 2.4, "highest_NQR_line_MHz": 0.689}, "Al2": {"Vzz_1e21_V_per_m2": 0.54, "asymmetry": 0.56, "Vzz_axis": "along c (towards a neighbouring Al)", "isotope": "27Al", "quadrupole_coupling_size_MHz": 1.9, "highest_NQR_line_MHz": 0.541}}}, "structure": {"cell": {"a": 3.04, "c": 13.925}, "sites": [["Nb", "1a", 0, 0, 0], ["Fe", "1d", 0.5, 0.5, 0.5], ["Fe", "2h", 0.5, 0.5, 0.1079], ["Fe", "2h", 0.5, 0.5, 0.3111], ["Al", "2g", 0, 0, 0.2074], ["Al", "2g", 0, 0, 0.4035]], "relaxed_in": "r²SCAN", "starting_structure": "a calculated one from the Alexandria database"}, "ground_state": {"method": "r²SCAN", "program": "dft", "energy_above_hull_meV_per_atom": 131, "magnetic_order": "antiferromagnetic"}, "notes_on_the_results": {"notes": ["By Löwdin's projections, Al1's p orbital along the axis of Vzz holds 0.87 electrons, and the two across it 0.84 each on average; Al2's p orbital along the axis of Vzz holds 0.80 electrons, and the two across it 0.85 each on average. These counts move charge from anions to cations, so they compare only between sites with like neighbours, and to about 0.03 electron. In our tests an imbalance of under 0.2 electron followed the gradient poorly.", "Where the asymmetry is near 1, Vzz's sign and axis say little.", "The remaining notes are on the crystal's structure and ground state.", "In its magnetic order, a distortion strains the crystal by up to 1.9%, which is averaged out in the structure that is given."]}, "run_times": {"this_property": ["r²SCAN single point with electric field gradients, 2 runs (20 atoms, spin-polarised): 71 s (336 k-points) and 2.1 min (720 k-points) on 16 vCPUs (AMD EPYC).", "r²SCAN single point (20 atoms, 384 k-points, spin-polarised): 1.8 min on 16 vCPUs (AMD EPYC).", "Together these used 82 vCPU-minutes."]}}